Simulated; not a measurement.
{"formula": "ErRh2Si2", "space_group": "I4/mmm", "property": "electric field gradients and quadrupole couplings", "method": {"name": "r²SCAN", "program": "our DFT code", "known_error": "In our tests on 74 crystals, 83 quadrupole couplings of various elements lay typically 10% from the measured ones, and within 25% four times in five, though small ones can be far off."}, "notes": ["The gradients are for atoms at rest. Vzz is the tensor's principal value of largest size.", "In our tests on five metals of lanthanides with 4f in the core, each relaxed in both codes, our DFT code's and VASP's gradients at atoms other than the lanthanide and Pt differed by up to a quarter, and small ones and their asymmetries by more.", "The remaining notes are on the crystal's structure and ground state.", "Er is calculated as trivalent, with its 4f electrons held in the core, so their moment and levels are left out. Its PAW file is pslibrary's, regenerated with an added f projector that was set by agreement with VASP."], "caution": "Some of these results are doubtful; see the notes after them.", "structure": {"cell": {"a": 4.022, "c": 9.894}, "sites": [["Er", "2a", 0, 0, 0], ["Rh", "4d", 0, 0.5, 0.25], ["Si", "4e", 0, 0, 0.3785]], "relaxed_in": "r²SCAN", "starting_structure": "a calculated one from the Materials Project"}, "values": {"sites": {"Er": {"Vzz_1e21_V_per_m2": null}, "Rh": {"Vzz_1e21_V_per_m2": -1.26, "asymmetry": 0.0, "Vzz_axis": "along c"}, "Si": {"Vzz_1e21_V_per_m2": 0.49, "asymmetry": 0.0}}}, "ground_state": {"method": "r²SCAN", "program": "our DFT code", "energy_above_hull_meV_per_atom": 0, "magnetic_order_without_4f_moments": "none"}, "repeats": [{"of": "a calculation of field gradients", "report": ["Where the record gives no value, any figure that this repeat has for it isn't a value either.", "Electric field gradients at Rh, by VASP in r²SCAN, for the crystal at rest. Vzz is the tensor's principal value of largest size, in 10²¹ V/m², and η its asymmetry. Every atom is held where it was in our DFT code's calculation of the field gradients.", "Rh: Vzz = −0.67 along c and η = 0.", "Vzz at other sites: Er −5.85, Si +0.44. Vzz at Er is unsure, since the 4f electrons are frozen as a round shell, which leaves out their own gradient.", "In our tests in r²SCAN, gradients of under 10²¹ V/m² differed between the two codes by 0.09 × 10²¹ or more at one site in ten.", "The f projector that our DFT code uses for Er was set by agreement with VASP, so the two codes aren't wholly independent here.", "The number of sites follows from the structure, which the repeat holds, so it isn't checked."]}], "notes_on_the_results": {"notes": ["In 10²¹ V/m², Vzz comes out as −7.36 (asymmetry 0.00) at Er. That isn't given as a value, since the 4f electrons are frozen as a round shell, which leaves out their own gradient.", "By Löwdin's projections, Rh's d orbitals hold 8.37 electrons, and dxy + dx²−y² − (dxz + dyz)/2 − dz² is −0.11, with z along the axis of Vzz. These counts move charge from anions to cations, so they compare only between sites with like neighbours, and to about 0.03 electron. A positive imbalance makes Vzz more positive, but uneven p orbitals, which aren't counted, often outweigh it.", "At Si, a coarser mesh of k-points may change the gradient by up to a quarter, or by 0.04 × 10²¹ V/m² where it is small."]}, "run_times": {"this_property": ["Our DFT code, r²SCAN single point with electric field gradients, 2 runs (5 atoms): 11 s (2,304 k-points) and 18 s (4,800 k-points) on 4 vCPUs (AMD EPYC).", "Our DFT code, r²SCAN single point (5 atoms, 1,125 k-points): 7 s on 4 vCPUs (AMD EPYC).", "Together these used 2.4 vCPU-minutes."]}}